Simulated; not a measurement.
{"molecule": "MoOFCl", "what": "The cross section and rate for the ionisation of chlorofluorooxomolybdenum by electrons, with its polarisability, in the gas", "formula": "ClFMoO", "about": "Each species is calculated as one molecule in vacuum, in its lowest form found. Molecules are chosen to fill series, and some have never been made.", "series": ["The ions of MoOClX, in the gas", "The ions of MoOₙFCl, in the gas"], "method": {"structure": "The lowest form found of the neutral, a triplet, from starts that the learned potential OrbMol-v2 proposed. It was relaxed in ωB97X-D3(BJ), in PySCF.", "cross_section": "The binary-encounter-Bethe (BEB) model of Kim and Rudd (Phys. Rev. A 50, 3954), a formula with no fitted constant, on the binding and kinetic energies of Hartree–Fock orbitals from PySCF 2.15.1. Those are in def2-TZVP. The level with the largest share (82%) of the orbital that ωB97X-D3(BJ)'s ion lacks is moved to ωB97M-V's vertical ionisation energy, as is any that lies above that, and the others keep Hartree–Fock's energies, which are often too deep. The rates depend strongly on those levels, so they're rougher than the peak. It's the total over all the ions that a collision gives, but leaves out excitation followed by autoionisation. Orbitals of like energies are listed together. Atoms beyond Ne have that basis uncontracted, and SBKJC core potentials, after Huo and Kim (Chem. Phys. Lett. 319, 576). Ionisation from those cores is left out.", "on_G₀W₀'s_levels": "The same sum, on ωB97X-D3(BJ)'s orbitals in that basis, with their binding energies from PySCF's G₀W₀ (density-fitted, by analytic continuation), and with no level moved. Each estimates a band of the photoelectron spectrum, without spin–orbit coupling, though beyond about 20 eV a real band often breaks up into satellites. Levels that DFT puts deeper than 40 eV only keep DFT's energies, and are marked so. A level's make-up is Löwdin's, in the free atoms' orbitals. Each spin has levels of its own, which only roughly stand for the ion's multiplets.", "dipole_and_polarisability": "ωB97M-V without its VV10 term, in PySCF, with all electrons in x2c-TZVPPall and diffuse functions. The polarisability is the electronic part alone, from the dipole in small static fields."}, "checks_against_measurements": ["On 1 measured peak cross section of a transition metal's compound, BEB on Hartree–Fock's levels is off by 0.30 Å² (2.0%), but that is too few to judge. BEB on G₀W₀'s levels is off by 9.7%.", "The rates, and the cross sections away from the peak, aren't checked.", "On 23 measured first photoelectron bands of transition metals' compounds (mostly closed shells), G₀W₀ is off by a mean of 0.25 eV (2.6%) and at most 0.7 eV, which passes the limit of 5% that was set beforehand. Their deeper levels aren't checked.", "On 16 measured polarisabilities (of hydrides, halides, three metallocenes and OsO4), ωB97M-V is off by a mean of 0.31 Å³ (3.6%), which passes the limit of 6% that was set beforehand, as do its trends. It had no case like this one, so this counts as unchecked."], "vertical_ionisation_energy_eV": {"ωB97M-V": 9.86, "PBE0-D3(BJ)": 9.78, "r²SCAN-D4": 9.48, "B2GP-PLYP-D3(BJ)": 9.57, "CCSD(T)": 9.65}, "Hartree–Fock_orbitals_[binding_eV,kinetic_eV,electrons]": [[11.8, 46.2, 1, "moved to the ionisation energy"], [12.0, 44.8, 1], [13.0, 22.5, 1], [13.0, 25.9, 2], [14.0, 49.8, 1], [14.1, 42.6, 1], [14.2, 30.0, 1], [15.0, 42.8, 1], [15.5, 60.6, 1], [16.3, 71.7, 1], [16.5, 58.7, 1], [16.9, 69.5, 2], [17.6, 67.8, 1], [18.1, 74.0, 3], [18.7, 76.1, 2], [29.4, 15.9, 2], [33.8, 82.0, 1], [35.9, 86.2, 1], [41.9, 105.9, 2], [50.4, 51.8, 1], [51.7, 50.8, 1], [54.2, 49.9, 1], [56.3, 49.9, 3], [83.7, 33.1, 1], [87.0, 32.7, 1], [561.7, 794.6, 2], [715.0, 1013.4, 2]], "BEB_cross_section_Å²": {"10 eV": 0.0073, "12 eV": 0.12, "15 eV": 0.691, "20 eV": 2.43, "30 eV": 5.26, "50 eV": 7.85, "70 eV": 8.69, "100 eV": 8.83, "200 eV": 7.5, "500 eV": 4.66, "1000 eV": 2.9}, "its_peak": {"eV": 90, "Å²": 8.86}, "BEB_rate_coefficient_for_Maxwellian_electrons_m³_per_s": {"kT = 2 eV": {"value": 1.1e-16, "with_the_methods'_highest_and_lowest_ionisation_energies": [1.1e-16, 1.2e-16]}, "kT = 3 eV": {"value": 1.1e-15, "with_the_methods'_highest_and_lowest_ionisation_energies": [1.1e-15, 1.2e-15]}, "kT = 5 eV": {"value": 8.5e-15, "with_the_methods'_highest_and_lowest_ionisation_energies": [8.5e-15, 8.8e-15]}, "kT = 10 eV": {"value": 5.1e-14, "with_the_methods'_highest_and_lowest_ionisation_energies": [5.1e-14, 5.2e-14]}}, "on_G₀W₀'s_levels": {"G₀W₀_levels_[binding_eV,kinetic_eV,electrons,make-up]": [[9.8, 56.6, 1, "61% Mo 4d, 29% Cl 3p"], [10.2, 46.5, 1, "65% Mo 4d"], [12.2, 28.0, 2, "88% Cl 3p"], [12.3, 23.9, 1, "89% Cl 3p"], [12.9, 33.3, 1, "66% Cl 3p"], [13.1, 39.7, 1, "62% Cl 3p, 26% O 2p"], [13.1, 44.7, 1, "51% Cl 3p, 32% O 2p"], [14.0, 72.9, 2, "44% F 2p, 36% O 2p"], [14.3, 65.0, 1, "54% O 2p, 29% F 2p"], [14.5, 57.3, 2, "50% O 2p, 23% Mo 4d"], [14.8, 56.0, 1, "38% O 2p, 24% Mo 4d"], [15.2, 70.9, 1, "62% F 2p"], [15.7, 71.0, 3, "58% F 2p, 21% Mo 4d"], [16.4, 74.2, 2, "62% F 2p, 20% Mo 4d"], [24.9, 16.1, 2, "91% Cl 3s"], [29.1, 85.5, 2, "80% O 2s"], [36.0, 107.6, 2, "91% F 2s"], [46.7, 50.7, 2, "98% Mo 4p", "DFT's"], [49.0, 49.9, 4, "95% Mo 4p", "DFT's"], [75.2, 33.1, 2, "97% Mo 4s", "DFT's"], [524.8, 793.8, 2, "100% O 1s", "DFT's"], [673.7, 1012.9, 2, "100% F 1s", "DFT's"]], "BEB_cross_section_Å²": {"10 eV": 0.0112, "12 eV": 0.203, "15 eV": 1.12, "20 eV": 3.41, "30 eV": 6.62, "50 eV": 9.45, "70 eV": 10.3, "100 eV": 10.4, "200 eV": 8.68, "500 eV": 5.34, "1000 eV": 3.3}, "its_peak": {"eV": 86, "Å²": 10.4}, "BEB_rate_coefficient_for_Maxwellian_electrons_m³_per_s": {"kT = 2 eV": 1.7e-16, "kT = 3 eV": 1.6e-15, "kT = 5 eV": 1.2e-14, "kT = 10 eV": 6.6e-14}, "agreement": "Its first level, at 9.76 eV, is 1% below ωB97M-V's vertical ionisation energy. Its peak is 18% above that on Hartree–Fock's levels, and its rate at kT = 3 eV is 49% above theirs."}, "in_ωB97M-V": {"dipole_moment_D": 0.38, "mean_polarisability_Å³": 7.98}, "atoms_in_ωB97X-D3(BJ)_Å": "Mo 0.000 0.000 0.000; O 0.432 -1.581 0.127; F -1.677 0.607 -0.574; Cl 1.543 1.565 0.573", "run_times": ["ωB97X-D3(BJ) relaxations of a neutral species, with its vibrations, and its single points in four functionals and with spin–orbit coupling, and its ions at that structure, its Hartree–Fock orbitals and its dipole in small fields, in PySCF (4 atoms): 502 s on 4 vCPUs (Intel Xeon).", "ωB97X-D3(BJ) single points of a neutral and its cation, with the neutral's Hartree–Fock orbitals and G0W0 levels, in PySCF (4 atoms): 72 s on 4 vCPUs (Intel Xeon)."]}